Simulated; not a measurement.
{"formula": "Hg3O2F2", "space_group": "P2_1/c", "property": "electric field gradients and quadrupole couplings", "method": {"name": "r²SCAN", "program": "dft", "known_error": "These runs use's own PAW data, which differ from the ground state's."}, "notes": ["The gradients are for atoms at rest. Vzz is the tensor's principal value of largest size. A coupling is the size of eQVzz/h, for the isotope's tabulated quadrupole moment Q (Stone, IAEA, INDC(NDS)-0833, 2021). A site's number counts its element's sites in the structure's order.", "Spin–orbit coupling is left out, which can move the gradients at and beside Hg. In our tests it moved some heavy elements' by next to nothing, and Bi's in Bi₂Se₃ by over half."], "structure": {"cell": {"a": 5.791, "b": 6.999, "c": 6.377, "beta": 118.42}, "sites": [["Hg", "2a", 0, 0, 0], ["Hg", "4e", 0.3624, 0.0882, 0.6936], ["O", "4e", 0.3498, 0.1257, 0.0755], ["F", "4e", 0.1283, 0.6513, 0.9287]], "relaxed_in": "r²SCAN", "starting_structure": "a calculated one from the Open Quantum Materials Database"}, "values": {"sites": {"Hg1": {"Vzz_1e21_V_per_m2": -52.5, "asymmetry": 0.17, "Vzz_axis": "towards a neighbouring O", "isotope": "201Hg", "quadrupole_coupling_size_MHz": 492, "highest_NQR_line_MHz": 247}, "Hg2": {"Vzz_1e21_V_per_m2": -31.2, "asymmetry": 0.7, "Vzz_axis": "at 15° to its shortest bond (to O)", "isotope": "201Hg", "quadrupole_coupling_size_MHz": 292, "highest_NQR_line_MHz": 157}, "O": {"Vzz_1e21_V_per_m2": -6.61, "asymmetry": 0.52, "isotope": "17O", "quadrupole_coupling_size_MHz": 4.09, "highest_NQR_line_MHz": 1.17}, "F": {"Vzz_1e21_V_per_m2": 5.3, "asymmetry": 0.2}}}, "ground_state": {"method": "r²SCAN", "program": "dft", "energy_above_hull_meV_per_atom": 30, "magnetic_order": "none"}, "notes_on_the_results": {"notes": ["We haven't compared a gradient at Hg1 and Hg2 with measurement, so the known error doesn't cover it.", "The remaining notes are on the crystal's structure and ground state.", "At its size, the gap in r²SCAN is typically 20 to 40% too narrow, by our tests, and can be under half the real one."]}, "run_times": {"this_property": ["r²SCAN single point with electric field gradients (14 atoms, 180 k-points): 37 s on 4 vCPUs (Intel Xeon)."]}}